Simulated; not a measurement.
{"fragment": "AlH3(N(CH3)3)", "formula": "AlC3H12N", "covered_by": "(Cp)*, 4 in the cell, or 2.3 a nm²", "abbreviations": {"Cp": "cyclopentadienyl, C5H5"}, "face": "Mo(110)", "about": "Part of a network of reactions for the thermal atomic layer deposition of Mo on itself. The slab was cut from the crystal at rev-vdW-DF2's lattice (a = 3.149 Å), and is 6.7 Å thick, with its lowest 50% of atoms held. In rev-vdW-DF2's tests of this slab with Cl, CO and an adatom, a finer k-mesh than the energies' moved an energy of adsorption by up to 0.03 eV (1.5%), a wider cell (where the site was the same) by 0.02 eV (0.8%), and more held layers by 0.02 eV (0.9%), where the percentages are of those energies' mean size. ", "method": "Plane-wave PAW DFT in our DFT code. rev-vdW-DF2 made the structures and vibrations, from starts that learned potentials proposed, and r²SCAN+rVV10, optB88-vdW and RPBE are single points on those structures. optB88-vdW is close kin to rev-vdW-DF2, so their agreement shows little. RPBE has no dispersion, so it binds large fragments too weakly, to the slab and to each other. A star marks what is adsorbed. Energies are electronic, with no zero-point energy unless they say so. PET-MAD ran with D3 dispersion. The slab is Mo100, with its lowest 50 atoms held, in a cell of 1.75 nm² by 25 Å, with a dipole correction. Its k-mesh is 2×2 shifted for structures and 3×3 for energies, which are extrapolated from a Gaussian smearing of 0.2 eV. Each energy had a search for lower electronic states. rev-vdW-DF2's also tested for a magnet, and the other methods have spin only where it found one. In a bond or a structure the slab's atoms are marked (s) and the layer's (l), and z is from the slab's highest atom under the layer alone. Atoms count as bonded within 1.22 times the sum of their covalent radii plus 0.1 Å, and hollows of different stacking aren't told apart. Wavenumbers are with the slab held still, so by the reduced mass the stretch of a bond to one of its atoms is too low, by up to about half where that atom is much the lighter. The layer is held still too, so the stretch of a heavy atom's bond to one of its light atoms can be several times too low. The layer's copies are spectators, and whatever the equation names is added to them. Every structure has that same count, which stay whole on the slab but are arranged anew, and its energy is taken against the layer alone, as its own search arranged it, which needn't be the lowest way. What is added can squeeze the spectators into the rest of a small cell, which can cost more than on a wide face at this coverage. Only a metal atom that is added, bare or in a complex, may bond to spectators, and not if one of its ligands is their like. Any other bond to one counts as another species, and so as another step. Whether such a layer would form, or last at a process's temperature, isn't tested here.", "the_layer_alone_in_rev-vdW-DF2": {"copies_by_their_bonds": {"C to 1 Mo; C to 2 Mo (×4)": 4}}, "known_errors": ["Against 9 binding energies of H, O and small molecules on Ru, Rh and Ir, derived from measurements, the mean absolute error was 0.33 eV (29% of the mean size) in rev-vdW-DF2, 0.49 (43%) in r²SCAN+rVV10, 0.33 (29%) in optB88-vdW and 0.29 (25%) in RPBE. In rev-vdW-DF2, all of them were too strong. RPBE's error is mostly that of NH₃ and two alkanes, which it binds too weakly or not at all. In rev-vdW-DF2, 7 differences between them of over 0.2 eV (0.61 on average) were 25% off, and 100% had the right sign. So rev-vdW-DF2 missed our pass mark (0.2 eV and 25%, with differences under 50% off and 85% right in sign). Trends between faces are barely tested. No measured case had a halogen, a precursor or a large ligand, or was on Mo or a compound.", "In all 26 whole reactions that were checked against tabulated enthalpies (of metal halides, carbonyls and RuO₄), all four methods put the way from the gaseous precursor to the film too far uphill, by a mean 1.6 to 1.9 eV a molecule (47% to 57% of the mean size). Their spread doesn't show this error, and how it's shared among the steps is unknown.", "That check is of clean faces. Among spectators only two values were checked, water's binding among O on Ru and CO's barrier to burning among O on Rh (with 0.44 of a layer, against the measured 0.5), and the mean absolute error was 0.18 eV (20% of the mean size) in rev-vdW-DF2, 0.33 (37%) in r²SCAN+rVV10, 0.18 (21%) in optB88-vdW and 0.27 (30%) in RPBE. These are too few for a pass.", "A lower arrangement may exist. A fragment that is no step's reactant has seldom had such a start.", "Of 161 random states and tops on covered faces, a search twice as long from another seed found one lower by over 0.1 eV for 29 (18%), by 1.12 eV at most, and only a higher one for 25. It found one for 1 of the 2 that had none.", "In 14 random cases with no spin in the narrower cells, VASP's r²SCAN+rVV10 gave the saddles' heights over their two ends within 0.008 eV of this program's on average (1.0% of their mean size), and 0.04 eV at worst."], "search": "The learned potential PET-MAD relaxed 56 starts, and then 32 changes to the lowest. The starts brought the free molecule down onto the layer or into a hole in it, or took its poses from the clean face, so a lower form may lie behind a barrier. Some were set aside, as it broke up (10 starts); it bonded to a spectator (1 start). Another learned potential relaxed the lowest again. DFT relaxed 4 of the proposed structures.", "reaction": "AlH3(N(CH3)3)(g) → AlH3(N(CH3)3)*", "its_energy_eV": {"covered": {"rev-vdW-DF2": -3.27, "r²SCAN+rVV10": -3.65, "optB88-vdW": -3.2, "RPBE": -1.78, "range": "1.87 eV, 63% of their mean size (0.45 eV without RPBE)", "signs": "agree"}, "clean": {"rev-vdW-DF2": -3.54, "r²SCAN+rVV10": -3.95, "optB88-vdW": -3.43, "RPBE": -2.6}}, "rise_from_the_clean_face_eV": {"rev-vdW-DF2": 0.27, "r²SCAN+rVV10": 0.3, "optB88-vdW": 0.23, "RPBE": 0.82, "range": "0.59 eV, 146% of their mean size (0.07 eV without RPBE)", "signs": "agree"}, "entrance": "PET-MAD pressed the molecule through the layer onto the slab and lifted it off in several ways, and DFT relaxed only the highest point of the lowest one or two, with the height of its centre held and springs that keep its bonds from stretching far, which can raise it. A point whose layer then moved by over 0.8 Å is passed over, so the easiest way in may be lower. It lay 4.0 Å from the slab, and at -0.38 eV against the free molecule in rev-vdW-DF2. So no clear barrier over the gas was seen, but the potential may hide one further in.", "in_rev-vdW-DF2": {"bonded": "Al to 3 Mo; H to 1 Mo (×3)", "bonded_on_the_clean_face": "Al to 3 Mo; H to 1 Mo (×3)", "bonds_to_the_slab_Å": {"Al1–Mo(s)": [2.57, 2.62, 2.65], "H15–Mo(s)": [1.88], "H16–Mo(s)": [1.93], "H17–Mo(s)": [1.85]}, "own_bonds_Å": {"Al1–N6": 2.06, "C2–N6": 1.49, "N6–C7": 1.49, "N6–C11": 1.48, "Al1–H15": 1.8, "Al1–H16": 1.76, "Al1–H17": 1.78}, "bader_charge_e": -0.03, "bader_charges_e": {"Al1": 1.91, "C2": 0.28, "N6": -1.12, "C7": 0.28, "C11": 0.29}, "work_function_eV": {"the_layer_alone": 3.47, "with_it": 2.77}, "wavenumbers_cm-1": "45 63 84 146 159 173 238 255 281 293 305 331 383 412 420 512 546 553 802 974 982 1032 1032 1078 1081 1108 1121 1216 1224 1226 1286 1330 1387 1388 1423 1427 1432 1433 1447 1451 1454 1463 2928 2929 2934 3011 3014 3015 3042 3044 3046", "to_the_nearest_spectators_Å": ["H15–H(l) 2.36", "H5–H(l) 2.40", "Al1–H(l) 3.04"], "structure_Å": "Al1 0.00 0.00 1.89; C2 0.17 1.71 4.20; H3 -0.75 2.16 3.81; H4 0.25 1.89 5.28; H5 1.03 2.16 3.68; N6 0.15 0.25 3.93; C7 1.41 -0.36 4.41; H8 2.26 0.08 3.87; H9 1.39 -1.45 4.22; H10 1.53 -0.19 5.49; C11 -1.00 -0.37 4.64; H12 -1.93 0.12 4.32; H13 -0.88 -0.24 5.73; H14 -1.06 -1.44 4.39; H15 -1.55 0.90 1.82; H16 -0.32 -1.73 1.86; H17 1.53 0.90 1.76; Mo(s) -0.47 -1.72 -0.06; Mo(s) -1.49 0.90 -0.06; Mo(s) 1.38 0.89 -0.09; H(l) -2.91 2.73 2.44; H(l) 3.14 2.57 2.62; H(l) -2.82 -0.89 2.60"}, "notes": ["Some of the clean face's values are from a cell of another width."], "doubts": ["Some of these results are doubtful; see the notes after them."], "notes_on_the_results": {"doubts": ["On PET-MAD 11 of 56 starts of AlH3(N(CH3)3)* broke up, so it may split where it reaches the slab, as most of those starts put it in a ready hole in the layer. Its state is only the lowest that stayed whole.", "In rev-vdW-DF2 1 of 3 starts of AlH3(N(CH3)3)* on the clean face didn't stay as they were. The lowest of those became AlH2(N(CH3)3)* + H*, 0.11 eV above the given state, which may be short-lived.", "On PET-MAD 71 of 112 starts of AlH3(N(CH3)3)* on the clean face broke up, so it may split as it lands. Its state is only the lowest that stayed whole."]}, "run_times": ["a search for a fragment's layers with the learned potential PET-MAD (190 atoms): 2,971 s on 16 vCPUs (AMD EPYC).", "anneals by molecular dynamics, and relaxations with a learned potential, and not DFT (140 atoms): 164 s on one shared H100.", "relaxations with a learned potential, and not DFT, 2 runs (140 to 157 atoms): 1 s each on one shared H100.", "rev-vdW-DF2 relaxation of a slab in our DFT code, 8 runs (140 to 157 atoms): 162 to 462 s each on 16 vCPUs (AMD EPYC, Intel Xeon).", "rev-vdW-DF2 single point on a slab in our DFT code, with a search for lower electronic states, 3 runs (140 atoms): 88 to 511 s each on 16 vCPUs (AMD EPYC).", "a search for a fragment's poses with the learned potential PET-MAD (117 atoms): 1,320 s on 16 vCPUs (AMD EPYC).", "a search for a fragment's poses among spectators with the learned potential PET-MAD (157 atoms): 1,764 s on 16 vCPUs (AMD EPYC).", "r²SCAN+rVV10 single point on a slab in our DFT code, with a search for lower electronic states, 4 runs (140 to 157 atoms): 312 to 554 s each on 16 vCPUs (AMD EPYC, Intel Xeon).", "optB88-vdW single point on a slab in our DFT code, with a search for lower electronic states, 4 runs (140 to 157 atoms): 108 to 180 s each on 16 vCPUs (AMD EPYC, Intel Xeon).", "RPBE single point on a slab in our DFT code, with a search for lower electronic states, 4 runs (140 to 157 atoms): 78 to 216 s each on 16 vCPUs (AMD EPYC, Intel Xeon).", "a run of our DFT code that needed more memory, 3 runs (140 to 157 atoms): 217 to 988 s each on 16 vCPUs (AMD EPYC, Intel Xeon).", "rev-vdW-DF2 single point on a slab in our DFT code, with a search for lower electronic states, 3 runs (140 to 157 atoms): 272 to 444 s each on 32 vCPUs (AMD EPYC).", "rev-vdW-DF2 force constants of an adsorbate by finite differences in our DFT code, 3 runs (157 atoms): 1,502 to 2,943 s each on 16 vCPUs (AMD EPYC, Intel Xeon).", "rev-vdW-DF2 relaxation with a molecule's height held in our DFT code, with the learned potential PET-MAD choosing the steps, 2 runs (157 atoms): 342 to 501 s each on 16 vCPUs (Intel Xeon)."]}